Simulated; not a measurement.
{"formula": "K2PbSnCl6", "space_group": "R3", "property": "Bader charges", "method": {"name": "r²SCAN+rVV10, with Bader's analysis of the density", "program": "our DFT code", "known_error": "In our tests on over 100 crystals, our DFT code's and VASP's mean charges of an element differed by 0.01 e in the median, and by about 0.3 e at most, in perchlorates, where our DFT code's match a calculation with all the electrons."}, "notes": ["A Bader charge is not an oxidation state: in a salt it's usually smaller, and in an alloy it also counts how the atoms share the space.", "Our own script averages the atoms' charges, and gives any maximum of the density on a bond between two like atoms of a non-metal or metalloid to those atoms.", "The values leave out spin–orbit coupling.", "The remaining notes are on the crystal's structure and ground state.", "Without spin–orbit coupling, the gap in r²SCAN+rVV10 of a halide of Tl or Pb is typically about 10% too narrow.", "With spin–orbit coupling a gap in r²SCAN+rVV10 is usually too narrow, so it needn't be nearer the real one than the gap without."], "values": {"mean_charges_e": {"K": 0.87, "Pb": 1.31, "Sn": 1.34, "Cl": -0.73}, "mean_basin_volumes_Å3": {"K": 21.9, "Pb": 25.5, "Sn": 23.9, "Cl": 35.3}}, "structure": {"cell": {"a": 7.818, "c": 17.817}, "sites": [["K", "3a", 0, 0, 0], ["K", "3a", 0, 0, 0.5006], ["Pb", "3a", 0, 0, 0.2287], ["Sn", "3a", 0, 0, 0.7281], ["Cl", "9b", 0.0708, 0.3768, 0.7987], ["Cl", "9b", 0.08, 0.7002, 0.3024]], "relaxed_in": "r²SCAN+rVV10", "starting_structure": "a calculated one from the Alexandria database"}, "ground_state": {"method": "r²SCAN+rVV10", "program": "our DFT code", "energy_above_hull_meV_per_atom": 45, "magnetic_order": "none"}, "notes_on_the_results": {"notes": ["The basins leave out 3% of the cell, where the density is under 0.001 electrons per bohr³."]}, "run_times": {"this_property": ["Our DFT code, r²SCAN+rVV10 single point with Bader charges (10 atoms, 5×5×5 k-mesh): 56 s on 4 vCPUs (Intel Xeon)."]}}